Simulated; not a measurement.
{"formula": "Ba2SeS", "space_group": "R-3m", "property": "point defect", "of": {"defect": "F on Se's site"}, "method": {"name": "HSE06 supercell at one k-point, with the atoms held where r²SCAN+rVV10 left them after a search in PBEsol, and corrected for its size", "program": "VASP 6.6.1, with our DFT code for the band gap and the permittivities, and pydefect 0.10.1 for the correction"}, "notes": ["Charges from +1 to −1 were calculated, in a supercell of 48 atoms whose images lie 12.2 Å apart. There, at one mean-value k-point, away from Γ, VASP relaxed ten defect structures with PBEsol, and then, with r²SCAN+rVV10, the best at each charge that the defect held. A relaxation stops, often at its first step in the second functional, once it is predicted to gain under 4 meV more in the first or 8 meV in the second, and that gain is counted. One that runs out of steps may have up to 50 meV left. The size correction (after Kumagai and Oba) uses a static permittivity of 12.3 to 12.4 by axis.", "Only the nearest neighbours are listed, so longer bonds may be left out.", "The remaining notes are on the crystal's structure and ground state.", "The gap in r²SCAN+rVV10 is typically 20 to 30% too narrow, by our tests."], "caution": "Some of these results are doubtful; see the notes after them.", "structure": {"cell": {"a": 4.595, "c": 22.526}, "sites": [["Ba", "6c", 0, 0, 0.2473], ["Se", "3a", 0, 0, 0], ["S", "3b", 0, 0, 0.5]], "relaxed_in": "r²SCAN+rVV10", "starting_structure": "a calculated one from the Alexandria database"}, "values": {"host_band_gap_eV": 2.9, "stable_charges": [1, 0], "further_charges_may_be_stable": true, "transition_levels": [{"charges": "+1/0", "above_valence_band_eV": 2.87, "below_conduction_band_eV": 0.04, "kind": "shallow donor"}]}, "ground_state": {"method": "r²SCAN+rVV10", "program": "our DFT code", "energy_above_hull_meV_per_atom": 4, "magnetic_order": "none"}, "notes_on_the_results": {"notes": ["VASP then ran HSE06 on two of the defect's structures and on the perfect cell, with the atoms held. Those are the states that were stable in r²SCAN or might become so, and the hybrid hasn't tested any other charge. The valence-band top is the perfect cell's highest level, moved by r²SCAN's step from its k-point to the true top, and the gap of 2.9 eV is HSE06's by our DFT code.", "As the Fermi level rises through the gap, the defect's charge goes from +1 to 0. (+1/0) is shallow: no deeper state of its electron was found, and a hydrogen-like model with a calculated band mass of 0.41 free-electron masses binds it by roughly 0.036 eV. No negative state was found to be stable in the gap.", "Counting from the valence-band top, the study from r²SCAN+rVV10's energies, in the same gap, has (+1/0) shallow, about 0.036 eV from the conduction-band bottom by a hydrogen-like model.", "At a charge of +1, it has 3 Ba at 2.73 Å, where Se had 6 Ba at 3.29 Å (of which 3 Ba are now 4.01 Å away), and lies 0.9 Å off the site.", "In HSE06 some of the charge is in a band at a charge of 0, so that state is left out.", "At a charge of −1 the extra electrons spread widely from each of the search's usual starting structures that settled in PBEsol, whose conduction band lies too low. So three distorted starting structures were relaxed again at a k-point where that band lies 0.28 eV higher. None gave a settled structure with those electrons localised in the gap. A DX centre isn't ruled out.", "These further numbers aren't settled. A state at a charge of 0 isn't counted, since some of the charge is in a band. If it is counted, then by HSE06's own states, at +1 and 0, (+1/0) lies 0.10 eV inside the conduction band. The energy of so spread an electron depends on the cell. At its one k-point, the perfect crystal's lowest empty level lies 0.33 eV above the conduction-band bottom, and the electron gains up to 0.08 eV by exchange with itself.", "A shallow level's depth isn't the hybrid's own, since the model takes its mass and permittivity from the study in r²SCAN. HSE06 often makes so wide a gap too narrow, by a few tenths of an eV or, in the widest, by over 2 eV, so levels may lie further from one edge or both than is given, and one just inside the true gap may be missed."], "on_the_method": {"known_error": "Twenty donors' levels were 0.13 eV from measured ones on average, but the eight deeper than 0.1 eV were 0.3 off and the worst 1.2."}}, "run_times": {"this_property": ["Our DFT code, r²SCAN single point, 2 runs (4 atoms): 4 s (64 k-points) and 5 s (256 k-points) on 4 vCPUs (AMD EPYC).", "Our DFT code, r²SCAN single point with band energies, 2 runs (4 atoms, 64 k-points): 5 s (bands at 9 k-points) and 6 s (bands at 48 k-points) on 4 vCPUs (AMD EPYC).", "Our DFT code, HSE06 single point (4 atoms, 64 k-points): 10 s on 16 vCPUs (Intel Xeon).", "Our DFT code, r²SCAN single point with band energies (4 atoms, 196 k-points, bands at 4 k-points): 10 s on 4 vCPUs (Intel Xeon).", "Our DFT code, r²SCAN DFPT Γ-point phonons, permittivity and Born charges with their ground state (4 atoms, 108 k-points, further k-points of its own for the field's response): 57 s on 4 vCPUs (Intel Xeon).", "pydefect, finite-size charge corrections, 9 runs: 2 to 3 s each on 4 vCPUs (AMD EPYC), summing to 19 s.", "Its runs, timed or not, include those on the perfect crystal, and the semilocal search for the defect's structures."]}}